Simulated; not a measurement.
{"formula": "Ag2SO3", "space_group": "P2_1/c", "property": "infrared spectrum", "method": {"name": "r²SCAN, from the harmonic vibrations at Γ and the Born charges", "program": "dft", "known_error": "In our tests of r²SCAN on 200 measured infrared and Raman lines of 41 crystals, half of the frequencies were within 1.6% and nine in ten within 7%, soft ones worst, but no intensity was compared with a measurement."}, "notes": ["By symmetry, the optical modes are 18Ag + 18Bg, seen in Raman spectra alone; and 17Au + 16Bu, seen in infrared spectra alone.", "Only a few kinds of bond are examined in naming a mode's motion, so it may also stretch others.", "The lines are at their harmonic, transverse frequencies. Stability away from Γ wasn't calculated. Intensities are areas, averaged over directions and for a mole of the formula as it's written. A relative one has the largest as 100, and is null where symmetry forbids the line. Brackets give the direction of the field that is absorbed. Only the main shares of the kinetic energy are given.", "The remaining notes are on the crystal's structure and ground state.", "r²SCAN puts Cu's and Ag's filled d levels too high, so such a compound's gap is typically 0.8 to 1.5 eV too narrow, and can close."], "structure": {"cell": {"a": 4.603, "b": 8.01, "c": 10.276, "beta": 111.88}, "sites": [["Ag", "4e", 0.069, 0.0217, 0.2027], ["Ag", "4e", 0.3652, 0.1129, 0.5641], ["S", "4e", 0.313, 0.7076, 0.6201], ["O", "4e", 0.1644, 0.6238, 0.1281], ["O", "4e", 0.3086, 0.6944, 0.4721], ["O", "4e", 0.3462, 0.2196, 0.784]], "relaxed_in": "r²SCAN", "starting_structure": "a measured one from the Crystallography Open Database"}, "values": {"infrared_active_lines": 33, "strongest_line_cm-1": 963, "its_intensity_km_per_mol": 872, "total_intensity_km_per_mol": 2621, "highest_polar_longitudinal_frequency_cm-1": 1031, "lines": [{"frequency_cm-1": 43, "symmetry": "Au (∥ b)", "relative_intensity": 0, "raman_active": false, "kinetic_energy": "Ag 81%"}, {"frequency_cm-1": 45, "symmetry": "Ag", "relative_intensity": null, "raman_active": true, "kinetic_energy": "Ag 87%"}, {"frequency_cm-1": 45, "symmetry": "Au (∥ b)", "relative_intensity": 0, "raman_active": false, "kinetic_energy": "Ag 89%"}, {"frequency_cm-1": 48, "symmetry": "Ag", "relative_intensity": null, "raman_active": true, "kinetic_energy": "Ag 79%"}, {"frequency_cm-1": 50, "symmetry": "Bg", "relative_intensity": null, "raman_active": true, "kinetic_energy": "Ag 93%"}, {"frequency_cm-1": 52, "symmetry": "Bu (⊥ b)", "relative_intensity": 0, "raman_active": false, "kinetic_energy": "Ag 92%"}, {"frequency_cm-1": 59, "symmetry": "Au (∥ b)", "relative_intensity": 0, "raman_active": false, "kinetic_energy": "Ag 91%"}, {"frequency_cm-1": 60, "symmetry": "Bu (⊥ b)", "relative_intensity": 1, "raman_active": false, "kinetic_energy": "Ag 86%"}, {"frequency_cm-1": 60, "symmetry": "Ag", "relative_intensity": null, "raman_active": true, "kinetic_energy": "Ag 67%, O 21%"}, {"frequency_cm-1": 62, "symmetry": "Ag", "relative_intensity": null, "raman_active": true, "kinetic_energy": "Ag 74%, O 16%"}, {"frequency_cm-1": 65, "symmetry": "Bg", "relative_intensity": null, "raman_active": true, "kinetic_energy": "Ag 83%"}, {"frequency_cm-1": 70, "symmetry": "Au (∥ b)", "relative_intensity": 1, "raman_active": false, "kinetic_energy": "Ag 82%"}, {"frequency_cm-1": 71, "symmetry": "Bg", "relative_intensity": null, "raman_active": true, "kinetic_energy": "Ag 90%"}, {"frequency_cm-1": 74, "symmetry": "Bu (⊥ b)", "relative_intensity": 1, "raman_active": false, "kinetic_energy": "Ag 81%"}, {"frequency_cm-1": 82, "symmetry": "Bg", "relative_intensity": null, "raman_active": true, "kinetic_energy": "Ag 74%"}, {"frequency_cm-1": 85, "symmetry": "Ag", "relative_intensity": null, "raman_active": true, "kinetic_energy": "Ag 63%, O 23%"}, {"frequency_cm-1": 91, "symmetry": "Bg", "relative_intensity": null, "raman_active": true, "kinetic_energy": "Ag 80%, O 17%"}, {"frequency_cm-1": 94, "symmetry": "Bu (⊥ b)", "relative_intensity": 3, "raman_active": false, "kinetic_energy": "O 55%, Ag 29%, S 15%"}, {"frequency_cm-1": 98, "symmetry": "Au (∥ b)", "relative_intensity": 1, "raman_active": false, "kinetic_energy": "Ag 48%, O 42%"}, {"frequency_cm-1": 101, "symmetry": "Ag", "relative_intensity": null, "raman_active": true, "kinetic_energy": "Ag 69%, O 27%"}, {"frequency_cm-1": 111, "symmetry": "Bg", "relative_intensity": null, "raman_active": true, "kinetic_energy": "O 48%, Ag 44%"}, {"frequency_cm-1": 112, "symmetry": "Au (∥ b)", "relative_intensity": 1, "raman_active": false, "kinetic_energy": "Ag 62%, O 22%, S 16%"}, {"frequency_cm-1": 117, "symmetry": "Ag", "relative_intensity": null, "raman_active": true, "kinetic_energy": "Ag 85%"}, {"frequency_cm-1": 123, "symmetry": "Bu (⊥ b)", "relative_intensity": 7, "raman_active": false, "kinetic_energy": "O 57%, Ag 28%", "motion": "stretches Ag–O"}, {"frequency_cm-1": 127, "symmetry": "Bg", "relative_intensity": null, "raman_active": true, "kinetic_energy": "Ag 82%, O 15%"}, {"frequency_cm-1": 134, "symmetry": "Bu (⊥ b)", "relative_intensity": 4, "raman_active": false, "kinetic_energy": "Ag 74%, O 18%"}, {"frequency_cm-1": 141, "symmetry": "Bg", "relative_intensity": null, "raman_active": true, "kinetic_energy": "O 70%, S 20%"}, {"frequency_cm-1": 144, "symmetry": "Au (∥ b)", "relative_intensity": 0, "raman_active": false, "kinetic_energy": "O 69%, Ag 27%", "motion": "turns SO₃ groups"}, {"frequency_cm-1": 145, "symmetry": "Bu (⊥ b)", "relative_intensity": 7, "raman_active": false, "kinetic_energy": "O 45%, Ag 37%, S 18%"}, {"frequency_cm-1": 149, "symmetry": "Ag", "relative_intensity": null, "raman_active": true, "kinetic_energy": "O 68%, S 19%", "motion": "stretches Ag–O"}, {"frequency_cm-1": 159, "symmetry": "Ag", "relative_intensity": null, "raman_active": true, "kinetic_energy": "O 56%, Ag 33%"}, {"frequency_cm-1": 172, "symmetry": "Au (∥ b)", "relative_intensity": 0, "raman_active": false, "kinetic_energy": "O 51%, S 34%", "motion": "shifts SO₃ groups"}, {"frequency_cm-1": 190, "symmetry": "Bg", "relative_intensity": null, "raman_active": true, "kinetic_energy": "O 48%, Ag 26%, S 25%", "motion": "shifts SO₃ groups"}, {"frequency_cm-1": 211, "symmetry": "Ag", "relative_intensity": null, "raman_active": true, "kinetic_energy": "O 56%, S 29%, Ag 15%", "motion": "shifts SO₃ groups"}, {"frequency_cm-1": 214, "symmetry": "Au (∥ b)", "relative_intensity": 5, "raman_active": false, "kinetic_energy": "O 66%, S 20%", "motion": "stretches Ag–O"}, {"frequency_cm-1": 224, "symmetry": "Bu (⊥ b)", "relative_intensity": 2, "raman_active": false, "kinetic_energy": "O 72%, S 20%", "motion": "stretches Ag–O"}, {"frequency_cm-1": 229, "symmetry": "Bg", "relative_intensity": null, "raman_active": true, "kinetic_energy": "O 85%", "motion": "turns SO₃ groups"}, {"frequency_cm-1": 248, "symmetry": "Bg", "relative_intensity": null, "raman_active": true, "kinetic_energy": "O 61%, S 37%", "motion": "shifts SO₃ groups"}, {"frequency_cm-1": 259, "symmetry": "Bu (⊥ b)", "relative_intensity": 3, "raman_active": false, "kinetic_energy": "O 89%", "motion": "turns SO₃ groups"}, {"frequency_cm-1": 265, "symmetry": "Ag", "relative_intensity": null, "raman_active": true, "kinetic_energy": "O 89%", "motion": "turns SO₃ groups"}, {"frequency_cm-1": 269, "symmetry": "Au (∥ b)", "relative_intensity": 7, "raman_active": false, "kinetic_energy": "O 77%", "motion": "turns SO₃ groups"}, {"frequency_cm-1": 286, "symmetry": "Bu (⊥ b)", "relative_intensity": 4, "raman_active": false, "kinetic_energy": "O 71%", "motion": "turns SO₃ groups"}, {"frequency_cm-1": 288, "symmetry": "Au (∥ b)", "relative_intensity": 0, "raman_active": false, "kinetic_energy": "O 82%", "motion": "turns SO₃ groups"}, {"frequency_cm-1": 301, "symmetry": "Ag", "relative_intensity": null, "raman_active": true, "kinetic_energy": "O 80%", "motion": "turns SO₃ groups"}, {"frequency_cm-1": 304, "symmetry": "Bg", "relative_intensity": null, "raman_active": true, "kinetic_energy": "O 81%", "motion": "turns SO₃ groups"}, {"frequency_cm-1": 469, "symmetry": "Au (∥ b)", "relative_intensity": 0, "raman_active": false, "kinetic_energy": "O 87%", "motion": "bends SO₃ groups"}, {"frequency_cm-1": 470, "symmetry": "Bu (⊥ b)", "relative_intensity": 3, "raman_active": false, "kinetic_energy": "O 84%, S 15%", "motion": "bends SO₃ groups"}, {"frequency_cm-1": 473, "symmetry": "Ag", "relative_intensity": null, "raman_active": true, "kinetic_energy": "O 86%", "motion": "bends SO₃ groups"}, {"frequency_cm-1": 473, "symmetry": "Bg", "relative_intensity": null, "raman_active": true, "kinetic_energy": "O 87%", "motion": "bends SO₃ groups"}, {"frequency_cm-1": 487, "symmetry": "Bu (⊥ b)", "relative_intensity": 3, "raman_active": false, "kinetic_energy": "O 88%", "motion": "bends SO₃ groups"}, {"frequency_cm-1": 487, "symmetry": "Au (∥ b)", "relative_intensity": 1, "raman_active": false, "kinetic_energy": "O 87%", "motion": "bends SO₃ groups"}, {"frequency_cm-1": 489, "symmetry": "Ag", "relative_intensity": null, "raman_active": true, "kinetic_energy": "O 87%", "motion": "bends SO₃ groups"}, {"frequency_cm-1": 492, "symmetry": "Bg", "relative_intensity": null, "raman_active": true, "kinetic_energy": "O 89%", "motion": "bends SO₃ groups"}, {"frequency_cm-1": 614, "symmetry": "Au (∥ b)", "relative_intensity": 13, "raman_active": false, "kinetic_energy": "O 61%, S 39%", "motion": "bends SO₃ groups"}, {"frequency_cm-1": 616, "symmetry": "Ag", "relative_intensity": null, "raman_active": true, "kinetic_energy": "O 60%, S 40%", "motion": "bends SO₃ groups"}, {"frequency_cm-1": 617, "symmetry": "Bu (⊥ b)", "relative_intensity": 9, "raman_active": false, "kinetic_energy": "O 63%, S 37%", "motion": "bends SO₃ groups"}, {"frequency_cm-1": 622, "symmetry": "Bg", "relative_intensity": null, "raman_active": true, "kinetic_energy": "O 64%, S 36%", "motion": "bends SO₃ groups"}, {"frequency_cm-1": 883, "symmetry": "Au (∥ b)", "relative_intensity": 52, "raman_active": false, "kinetic_energy": "O 66%, S 34%", "motion": "stretches S–O"}, {"frequency_cm-1": 897, "symmetry": "Bu (⊥ b)", "relative_intensity": 19, "raman_active": false, "kinetic_energy": "O 65%, S 35%", "motion": "stretches S–O"}, {"frequency_cm-1": 899, "symmetry": "Ag", "relative_intensity": null, "raman_active": true, "kinetic_energy": "O 71%, S 29%", "motion": "stretches S–O"}, {"frequency_cm-1": 915, "symmetry": "Bg", "relative_intensity": null, "raman_active": true, "kinetic_energy": "O 77%, S 23%", "motion": "stretches S–O symmetrically"}, {"frequency_cm-1": 932, "symmetry": "Au (∥ b)", "relative_intensity": 0, "raman_active": false, "kinetic_energy": "O 72%, S 28%", "motion": "stretches S–O"}, {"frequency_cm-1": 935, "symmetry": "Ag", "relative_intensity": null, "raman_active": true, "kinetic_energy": "O 67%, S 33%", "motion": "stretches S–O"}, {"frequency_cm-1": 940, "symmetry": "Bu (⊥ b)", "relative_intensity": 50, "raman_active": false, "kinetic_energy": "O 70%, S 30%", "motion": "stretches S–O"}, {"frequency_cm-1": 950, "symmetry": "Bg", "relative_intensity": null, "raman_active": true, "kinetic_energy": "O 61%, S 39%", "motion": "stretches S–O antisymmetrically"}, {"frequency_cm-1": 957, "symmetry": "Ag", "relative_intensity": null, "raman_active": true, "kinetic_energy": "O 60%, S 40%", "motion": "stretches S–O antisymmetrically"}, {"frequency_cm-1": 963, "symmetry": "Bu (⊥ b)", "relative_intensity": 100, "raman_active": false, "kinetic_energy": "O 60%, S 40%", "motion": "stretches S–O antisymmetrically"}, {"frequency_cm-1": 993, "symmetry": "Bg", "relative_intensity": null, "raman_active": true, "kinetic_energy": "O 60%, S 40%", "motion": "stretches S–O antisymmetrically"}, {"frequency_cm-1": 1007, "symmetry": "Au (∥ b)", "relative_intensity": 1, "raman_active": false, "kinetic_energy": "O 60%, S 40%", "motion": "stretches S–O antisymmetrically"}]}, "ground_state": {"method": "r²SCAN", "program": "dft", "energy_above_hull_meV_per_atom": 97, "magnetic_order": "none"}, "notes_on_the_results": {"notes": ["The Born charges, as means over directions and each element's atoms, are 1.29 for Ag, 2.51 for S and −1.70 for O. A line's dipole needn't follow from the mean Born charges, since their principal values run from 0.95 to 1.56 for Ag, from 1.37 to 3.26 for S and from −2.75 to −0.88 for O."]}, "run_times": {"this_property": ["r²SCAN DFPT Γ-point phonons, permittivity and Born charges with their ground state (24 atoms, 54 k-points, further k-points of its own for the field's response): 6 s on one H100 GPU."]}}